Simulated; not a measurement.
{"material": "amorphous Sn₁₅Ge₁₄Te₇₁", "nominal_atomic_percent": {"Ge": 14.0, "Sn": 15.0, "Te": 71.0}, "how_its_cells_were_made": "A learned potential (a NEP) cooled 6 melts of about 100 atoms (starting temperature 1200 K) at 0.7 K/ps, under 0.3 GPa, and another, PET-MAD, annealed them. VASP, in r²SCAN+rVV10 without spin, then relaxed each glass's atoms and volume at 0 K. The melts were cooled under a load, which was chosen to bring six trial glasses near their measured densities. So fast a quench leaves more disorder than a real glass has, and the composition may really crystallise or unmix.", "cell": "Number 2 of 6. One cell's values scatter about the glass's.", "atoms_in_the_cell": {"Ge": 14, "Sn": 15, "Te": 71}, "structure": {"method": "A learned potential's quench, last relaxed in r²SCAN+rVV10 by our DFT code.", "cubic_cell_side_angstrom": 15.246, "positions_angstrom": {"Ge": [[10.78, 3.53, 1.15], [9.09, 8.32, 3.08], [7.1, 8.06, 1.02], [7.14, 0.9, 14.96], [10.57, 6.47, 9.87], [8.32, 7.29, 6.82], [12.71, 9.08, 12.0], [15.03, 1.38, 10.22], [1.02, 6.37, 4.15], [7.62, 1.84, 7.37], [8.43, 4.14, 1.84], [4.48, 13.78, 5.48], [12.39, 2.88, 7.79], [11.76, 10.77, 5.24]], "Sn": [[3.1, 13.97, 9.1], [2.44, 4.54, 10.98], [13.97, 1.52, 14.11], [0.96, 4.11, 7.06], [13.37, 8.66, 8.18], [14.04, 5.35, 0.43], [13.38, 8.96, 2.46], [5.44, 5.09, 3.64], [13.12, 13.45, 7.76], [8.69, 10.47, 11.51], [10.18, 14.29, 4.55], [4.28, 12.05, 12.7], [8.49, 3.41, 9.48], [0.95, 12.01, 0.56], [6.7, 7.3, 10.5]], "Te": [[13.57, 2.38, 5.46], [1.08, 14.46, 14.44], [0.76, 8.8, 9.47], [4.65, 6.56, 6.2], [7.05, 11.44, 13.94], [7.01, 13.33, 5.99], [2.1, 6.45, 8.86], [8.61, 14.06, 14.24], [11.77, 11.8, 2.75], [11.77, 3.79, 13.94], [4.62, 7.51, 1.97], [9.54, 8.66, 8.89], [10.77, 4.98, 7.62], [9.17, 11.02, 1.98], [3.69, 0.88, 6.33], [3.57, 7.63, 13.39], [5.79, 2.61, 10.76], [4.61, 10.29, 10.42], [11.18, 8.28, 4.94], [3.34, 10.74, 15.1], [15.07, 9.18, 13.14], [7.27, 1.75, 2.18], [6.12, 8.97, 6.74], [6.9, 11.36, 9.35], [11.56, 7.44, 0.67], [13.83, 10.66, 15.15], [12.93, 6.69, 10.95], [7.53, 10.2, 4.31], [14.32, 6.06, 5.86], [12.9, 10.93, 10.15], [5.87, 2.28, 5.41], [6.77, 5.45, 0.32], [4.95, 5.34, 12.22], [1.93, 14.84, 2.83], [13.19, 14.87, 5.13], [3.74, 3.1, 8.86], [2.39, 4.22, 4.25], [8.47, 5.33, 4.16], [12.27, 4.98, 2.73], [3.42, 9.78, 3.18], [9.77, 1.58, 5.91], [8.89, 5.76, 11.72], [10.42, 12.77, 10.85], [12.75, 0.34, 11.1], [14.16, 3.76, 9.48], [2.45, 8.37, 5.34], [7.81, 2.87, 13.37], [10.23, 1.77, 12.4], [1.82, 11.95, 10.95], [0.61, 15.24, 8.18], [6.96, 14.77, 8.37], [1.13, 5.92, 13.3], [13.29, 0.27, 1.43], [0.66, 7.23, 1.73], [10.83, 9.31, 13.77], [14.19, 10.85, 6.15], [2.9, 12.19, 6.78], [6.39, 8.62, 13.63], [15.02, 13.32, 12.27], [4.61, 0.36, 14.75], [8.36, 14.62, 11.48], [6.78, 5.45, 8.14], [1.38, 2.07, 12.19], [4.44, 13.76, 2.88], [10.37, 12.3, 6.83], [0.41, 2.8, 0.93], [2.54, 3.97, 14.76], [11.16, 0.7, 8.61], [4.67, 14.82, 12.13], [10.66, 0.99, 1.8], [0.54, 12.48, 3.28]]}}, "density": {"method": "The volume that VASP's r²SCAN+rVV10 gave after the learned potential's quench.", "known_error": "It was about 4% under the measured density in 32 chalcogenide glasses and films.", "g_per_cm3": 5.56}, "thermal_conductivity": {"method": "Calculated by the harmonic theory of Allen and Feldman, in r²SCAN+rVV10 without spin, by our plane-wave PAW DFT code. That relaxed the cell's atoms again at its volume, to 0.003 eV/Å, and found its force constants by perturbation theory, at 300 eV and Γ. They were interpolated to 4×4×4 wavevectors, with the long-ranged forces of the Born charges. A mode's diffusivity sums its couplings to the others by the heat flux, and we gave that sum's delta function a Gaussian's standard deviation of 0.27 meV, which is four spacings of the lower half of the modes. The modes have Bose–Einstein statistics, and the structure is frozen at every temperature. Anharmonicity, the long free paths of sound waves, any electrons' heat and a film's interfaces are left out.", "known_error": "It usually reads low, and it failed its check on changes. For about 35 chalcogenide glasses and films at room temperature, it gave a median of about 0.75 of the measured value, and 0.6 to 1.15 for eight in ten. Most bulk selenides read about 0.7, as did Ge₂Sb₂Te₅, the best-measured film, while one laboratory's films and two Te-rich glasses mostly read high. It followed the changes among bulk Ge–Ga–Se glasses, but among like tellurides it did worse than assuming none. Other temperatures are unchecked, and many such glasses soften or crystallise below 600 K.", "at_300_k_w_per_m_k": 0.132, "along_x_y_and_z_at_300_k_w_per_m_k": [0.14, 0.125, 0.13], "by_temperature_w_per_m_k": {"100 K": 0.125, "150 K": 0.129, "200 K": 0.131, "250 K": 0.131, "300 K": 0.132, "400 K": 0.132, "500 K": 0.132, "600 K": 0.132}}, "dielectric_response": {"method": "Perturbation theory in r²SCAN+rVV10 by our DFT code, on one shifted k-point, with the ions' part from the harmonic modes at Γ. One soft mode can dominate that part in a cell.", "known_error": "These weren't checked against measurements, and defect levels in a quenched cell's gap can inflate them. In 99 chalcogenide cells the electronic constant was a median 6% above that of a method in VASP, and the static one 9%. In this cell, the program warned that the k-points may be too few for this response.", "electronic_dielectric_constant": 19.8, "static_dielectric_constant": 38.0, "mean_born_charges_e": {"Ge": 2.22, "Sn": 3.24, "Te": -1.12}}, "run_times": ["r²SCAN+rVV10 relaxation, perturbation theory with a field and Allen–Feldman sums in our DFT code (100 atoms): 4,040 s on 16 vCPUs (AMD EPYC)."]}